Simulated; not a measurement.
{"formula": "UHBr2", "space_group": "P6_3/mmc", "property": "effective masses", "method": {"name": "r²SCAN+rVV10 without spin–orbit coupling or phonons, as the bare bands' conductivity masses, averaged over each edge's carriers at 300 K", "program": "The DFT code and BoltzTraP2 26.3.1"}, "notes": ["A carrier's mass is the harmonic mean over directions.", "The distance to the next band is the least at one k-point, among the states within 0.1 eV of the edge.", "The masses are averaged over magnetic domains.", "Spin–orbit coupling splits a degenerate valence top, and can make the holes' density-of-states mass lighter.", "The moments are held in their order, which a real crystal may have lost at 300 K. Another order, even of nearly the same energy, can halve or double a heavy mass.", "Values are capped at 50 mₑ. A heavier mass is only rough, and the interpolation's noise can make it far too light.", "The magnetic cell is 4 times as large as the crystal's primitive cell. That folds the bands, so the next band can be the same one, brought from another wavevector.", "In reality an actinide's 5f bands are much changed by spin–orbit coupling and by correlation, which are left out, so the figures for any edge that is made of them are only a rough guide.", "The remaining notes are on the crystal's structure and ground state.", "A partly filled 5f shell has several states in r²SCAN, and a calculation can end in one that is up to 0.1 eV per atom above the lowest, with another gap and another ranking of the magnetic orders.", "The ground state's moments on uranium are the spins alone, without the orbital moments that spin–orbit coupling brings. The real moments on uranium, and their order, may be quite different, or they may vanish.", "r²SCAN puts the filled 5f levels of uranium too high and the empty ones too low, so the real gap may be much wider than r²SCAN's, as it was by 1.5 to 2 eV in our tests of three dioxides.", "With spin–orbit coupling a gap in r²SCAN+rVV10 is usually too narrow, so it needn't be nearer the real one than the gap without.", "r²SCAN+rVV10 can choose the wrong magnetic order, or give one to a crystal that really has none."], "caution": "Some of these results are doubtful; see the notes after them.", "values": {"electron_mass_mₑ": 8.5, "electron_masses_by_direction_mₑ": {"in the ab plane": 6.9, "along c": 16}, "electron_density_of_states_mass_mₑ": 9.2, "effective_density_of_conduction_states_at_300_K_per_cm3": 6.9e+20, "distance_to_the_next_conduction_band_of_its_spin_eV": 0.0, "hole_mass_mₑ": 12, "hole_masses_by_direction_mₑ": {"in the ab plane": 8.1, "along c": "over 50"}, "hole_density_of_states_mass_mₑ": 14, "effective_density_of_valence_states_at_300_K_per_cm3": 1.3e+21, "distance_to_the_next_valence_band_of_its_spin_eV": 0.0}, "structure": {"cell": {"a": 3.97, "c": 14.036}, "sites": [["U", "2b", 0, 0, 0.25], ["H", "2c", "1/3", "2/3", 0.25], ["Br", "4f", "1/3", "2/3", 0.6102]], "relaxed_in": "r²SCAN+rVV10", "starting_structure": "a calculated one, made by putting other elements into a structure from the Materials Project or the Crystallography Open Database and relaxing it with the learned potential PET-OMat"}, "ground_state": {"method": "r²SCAN+rVV10", "program": "dft", "energy_above_hull_meV_per_atom": 0, "magnetic_order": "antiferromagnetic"}, "notes_on_the_results": {"notes": ["Holes: 8.13 mₑ in the ab plane and 1300 along c, with a harmonic mean of 12.1. Their density-of-states mass, with all bands and valleys, is 13.7 mₑ. Two bands of one spin meet at the edge, to within 5 meV.", "The gap of these bands, 1.03 eV, is well under HSE06's, 2.18, so their edges may be other states than the real ones, or have other shapes."], "on_the_method": {"known_error": "We have no test on magnets or on bands as narrow as its electrons' and holes', whose masses depend strongly on the functional, and whose real carriers often hop as small polarons."}}, "run_times": {"this_property": ["r²SCAN+rVV10 single point with band energies, 5 runs (32 atoms, 108 k-points, spin-polarised): from 2.5 min (bands at 24 k-points) to 6.4 min (bands at 320 k-points) on 16 vCPUs, summing to 21 min.", "BoltzTraP2, band interpolation and Boltzmann transport (32 atoms, 48 bands, 208 irreducible k-points): 8 s on 4 vCPUs (AMD EPYC).", "Together these used 5.7 vCPU-hours."]}}